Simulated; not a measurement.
{"formula": "Pd6GaGe", "space_group": "I-42m", "property": "optical response and colour of a metal", "method": {"name": "r²SCAN", "program": "dft", "known_error": "In our tests on 21 metals, its reflectance near 633 nm missed the measured one by 4 percentage points in the median, but by 19 to 28 in copper, TiN and AuAl₂, and in an earlier test by 38 in VN."}, "notes": ["The spectrum is that of independent particles, without local fields or spin–orbit coupling. The free electrons' damping isn't calculated, but taken as 0.1 eV. The transitions between bands are smeared by 0.1 eV, and their lifetimes, which would smooth peaks and dips, are left out.", "A reflectance is a flat surface's at normal incidence, and the colour is that of its mirror reflection in daylight. They and ε are means over polarisations. The film is free-standing and has that mean ε, and the sunlight is AM1.5G. The sphere is far smaller than the wavelength, and a value for a range is a mean over photon energy.", "The lowest plasmon is taken as the first energy at which ε₁ rises through zero with an ε₂ under 2, or under 5 if that zero is sharp."], "structure": {"cell": {"a": 5.408, "c": 8.097}, "sites": [["Pd", "4c", 0, 0.5, 0], ["Pd", "8i", 0.192, 0.192, 0.254], ["Ga", "2a", 0, 0, 0], ["Ge", "2b", 0, 0, 0.5]], "relaxed_in": "r²SCAN", "starting_structure": "a guess, made by putting other elements into another crystal's structure, and relaxing or resizing it with learned potentials"}, "values": {"unscreened_plasma_energy_of_free_electrons_eV": 3.83, "least_unscreened_plasma_energy_over_polarisations_eV": 3.04, "polarisation_of_plasmon_and_onset": "across c", "lowest_plasmon_eV": null, "interband_onset_eV": null, "reflectance_percent": {"450 nm": 55, "550 nm": 61, "633 nm": 61, "650 nm": 62}, "permittivity_at_633_nm": {"ε1": -4.6, "ε2": 25}, "interband_ε2": {"0.5 eV": 44, "0.75 eV": 29, "1 eV": 41, "1.25 eV": 45, "1.5 eV": 32, "2 eV": 24, "3 eV": 13, "5 eV": 7.4}, "plasmonic_quality_−ε1/ε2_at_633_nm": 0.18, "colour_CIELAB": {"L*": 82, "a*": -2, "b*": 5, "C*": 6}, "sunlight_absorbed_by_an_opaque_piece_percent": 39, "daylight_through_a_10_nm_film_percent": 20, "width_of_hyperbolic_range_eV": 0.0, "absorption_of_a_small_sphere_in_water_um2_per_um3": {"400 to 700 nm": 16, "700 to 1350 nm": 3.8}, "mean_interband_ε2_from_800_to_2500_nm": 38}, "ground_state": {"method": "r²SCAN", "program": "dft", "energy_above_hull_meV_per_atom": 15, "magnetic_order": "none"}, "notes_on_the_results": {"notes": ["The free electrons' plasma energy is 3.83 eV (4.2 across c and 3.0 along c). The plasmon is given for light polarised across c, where the crystal conducts best. That polarisation's ε₁ first rises through zero at 0.75 eV, but with an ε₂ of 32 that is too damped to count as a plasmon. That polarisation has no plasmon up to 24 eV.", "Up to 8 eV, the mean ε₂ of the transitions between bands has a local peak of 47 at 1.2 eV. For light polarised across c, the ε₂ of the transitions between bands is already over 1 at 0.3 eV, the lowest energy that is looked at, so no onset is given.", "The absorption of a small sphere of it in water has no strong, clear peak between 0.5 and 5 eV, but rises to 68 μm² per μm³ by 5 eV. The sphere's plasmon needs ε₁ near −3.5 and a small ε₂.", "From 1.42 eV to 1.77 eV, ε₁ is negative for one polarisation and positive for another, and that is the widest of several such stretches. But to count as hyperbolic it has to be larger in size than ε₂ in both, and no such range is 0.05 eV wide. Within that stretch it comes nearest at 1.59 eV, where ε is −4.9 + 29i across c and 5.4 + 32i along c."]}, "run_times": {"this_property": ["r²SCAN single point with independent-particle optics (8 atoms, 8×8×8 k-mesh, 136 bands, k·p interpolation between the k-points): 90 s on 4 vCPUs (AMD EPYC)."]}}